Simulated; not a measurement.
{"formula": "Zr6CuAs2", "space_group": "P-62m", "property": "surface energy and work function", "of": {"face": "(0 0 0 1)", "terminations": ["Zr3Cu, with Zr3As2 at 1.85 Å beneath it as cut", "Zr3As2, with Zr3Cu at 1.85 Å beneath it as cut"]}, "method": {"name": "r²SCAN on a slab", "program": "dft", "known_error": "In our r²SCAN tests, work functions were 0.2 eV too low on average and up to 0.7 (37 faces of 16 crystals), and five elements' mean surface energies within 21% of measurement; compounds' are untested."}, "notes": ["The surface stress is rough: in our test on one face of a metal, it went from 0.8 to 1.9 N/m with the mesh and the thickness.", "The cut breaks 31.2 Zr–Zr (3.12 to 3.70 Å), 12.5 Zr–As (2.91 Å) and 6.2 Zr–Cu (2.63 Å) bonds per nm², for the two new faces together.", "The slab's two sides differ, so its energy and stress are their means, and any pair of numbers is in the order of the terminations.", "The slab is bare and stoichiometric. A learned potential (PET-OMat) chose its cut and starting positions, from which r²SCAN relaxed it, with its middle held. A reconstruction may have been missed, and no other thickness was tried."], "values": {"mean_surface_energy_J_per_m2": 1.77, "work_function_eV": [3.44, 3.39], "mean_tensile_surface_stress_averaged_over_directions_N_per_m": 1.9, "outer_atoms_move_out_from_slab_middle_A": [{"Zr": -0.27, "Cu": 0.11}, {"Zr": -0.03, "As": -0.05}]}, "structure": {"cell": {"a": 7.449, "c": 3.703}, "sites": [["Zr", "3f", 0.4124, 0, 0], ["Zr", "3g", 0.7497, 0, 0.5], ["Cu", "1a", 0, 0, 0], ["As", "2d", "1/3", "2/3", 0.5]], "relaxed_in": "r²SCAN", "starting_structure": "a calculated one from the Alexandria database", "slab": {"atoms": 27, "thickness_A": 11.1, "surface_cell": {"a": 7.45, "b": 7.45, "gamma": 120.0}}}, "ground_state": {"method": "r²SCAN", "program": "dft", "energy_above_hull_meV_per_atom": 21, "magnetic_order": "none"}, "run_times": {"this_property": ["The learned potential PET-OMat, first guess at the structure, which DFT may not use (9 atoms): 8 s on 4 vCPUs (AMD EPYC).", "The learned potential PET-OMat, screening and relaxations of candidate slabs, 3 runs (at most 112 atoms): from 27 s (1 face) to 2.9 min (9 faces) on 16 vCPUs (AMD EPYC), summing to 4.0 min.", "r²SCAN relaxation in a fixed cell, 3 runs (cell with vacuum): from 36 s (27 atoms, 25 k-points, 7 steps) to 81 s (27 atoms, 30 k-points, 5 steps) on 16 vCPUs (Intel Xeon), summing to 2.9 min.", "r²SCAN single point, 3 runs (cell with vacuum): from 25 s (27 atoms, 64 k-points) to 1.8 min (27 atoms, 75 k-points) on 16 vCPUs, summing to 2.7 min.", "r²SCAN single point, 3 runs (9 atoms): from 50 s (1,152 k-points) to 2.1 min (1,350 k-points) on 4 vCPUs (AMD EPYC), summing to 4.9 min.", "Together these used 2.9 vCPU-hours.", "These runs were for 3 cuts of its faces together."]}}